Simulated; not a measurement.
{"formula": "Y2SiCl2", "space_group": "P-3m1", "property": "relaxed structure and formation energy", "method": {"name": "r²SCAN+rVV10", "program": "dft", "known_error": "On layered crystals in our tests, it missed measured formation enthalpies by 0.08 eV per atom and volumes by 1.9% on average. Its competing phases and elements may have used any of our builds. Put on one zero, their energies agreed within 0.13 meV per atom in nine of ten, but about one magnetic run in fifty ended in another state."}, "notes": ["The hull is built from a list of measured and predicted phases of these elements, in the same method. Most of those were relaxed by a learned potential and then loosely by DFT, which in a few left the potential's cell as it was.", "In our tests the cohesive energies of 22 transition metals missed by 0.4 eV per atom on average, and a compound carries its elements' errors in proportion.", "Our list of phases has no other structure of this formula, so none was compared."], "caution": "Some of these results are doubtful; see the notes after them.", "values": {"formation_energy_eV_per_atom": -1.867, "energy_above_hull_meV_per_atom": 0, "cohesive_energy_eV_per_atom": 5.09, "band_gap_eV": 0.07, "gap_is_direct": false, "least_direct_gap_eV": 0.54, "density_g_per_cm3": 3.53, "volume_Å3_per_atom": 26.07, "magnetic_order": "none", "dimensions_of_bonding": 2, "is_polar": false, "nearest_neighbours_Å": {"Y–Cl": 2.81, "Y–Si": 2.84}, "neighbours": {"Y": "3 Cl at 2.81 Å and 3 Si at 2.84 Å", "Si": "6 Y at 2.84 Å [octahedron]", "Cl": "3 Y at 2.81 Å"}, "shortest_distances_of_other_pairs_Å": {"Y–Y": 3.99}, "lowest_mixture_of_other_formulas": [{"formula": "Y4SiCl6", "space_group": "Pbam", "share_of_atoms": 0.733, "formation_energy_eV_per_atom": -2.186, "structure_is_by_analogy": true}, {"formula": "YSi", "space_group": "Cmcm", "share_of_atoms": 0.267, "formation_energy_eV_per_atom": -0.925, "structure_is_from": "the Materials Project"}], "energy_above_that_mixture_meV_per_atom": -18}, "structure": {"cell": {"a": 4.048, "c": 9.184}, "sites": [["Y", "2d", "1/3", "2/3", 0.1759], ["Si", "1a", 0, 0, 0], ["Cl", "2d", "1/3", "2/3", 0.6546]], "relaxed_in": "r²SCAN+rVV10", "before_relaxation": {"source": "a calculated one from the Open Quantum Materials Database", "space_group": "P-3m1", "cell": {"a": 4.048, "c": 9.95}, "sites": [["Y", "2d", "1/3", "2/3", 0.1627], ["Si", "1a", 0, 0, 0], ["Cl", "2d", "1/3", "2/3", 0.6789]]}}, "notes_on_the_results": {"notes": ["DFT reaches this structure both by itself and after a learned potential has taken the relaxation's first steps. No distortion of lower symmetry was looked for, except any that an order of spins or orbitals brings, so the crystal may be unstable against one.", "With a gap as narrow as this crystal's, r²SCAN+rVV10 can put the wrong valley lowest, as it does in Ge.", "Through its 3 Cl, Y shares corners with 6 Y (Y–Cl–Y 92°). That count leaves out Si.", "The strongest bonds, judged by their lengths, form layers, and the shortest contact between those is Cl–Cl at 3.68 Å.", "The formation energy is relative to hcp Y (ferromagnetic in r²SCAN+rVV10, unlike the real metal; the moments lower that metal by about 40 meV per Y atom), diamond Si and Cl₂ molecules.", "No lower state came from starting with parallel spins.", "The band gap is indirect, from Γ to M. The least direct gap lies at M.", "In r²SCAN+rVV10, a gap as narrow as this crystal's is often half the real one, or less."]}, "run_times": {"relaxation_and_ground_state": ["The learned potential PET-MAD, first guess at the structure, which DFT may not use (5 atoms): 13 s on 4 vCPUs (AMD EPYC).", "r²SCAN+rVV10 single point, 6 runs (5 atoms): from 5 s (400 k-points) to 7 s (72 k-points, spin-polarised) on 4 vCPUs, summing to 37 s.", "r²SCAN+rVV10 relaxation, 4 runs (5 atoms): from 5 s (144 k-points, 2 steps) to 12 s (324 k-points, 7 steps) on 4 vCPUs, summing to 30 s.", "r²SCAN+rVV10 relaxation (5 atoms, 882 k-points, 5 steps): 9 s on 16 vCPUs (AMD EPYC).", "r²SCAN+rVV10 single point with band energies, 2 runs (5 atoms, 243 k-points): 6 s (bands at 27 k-points) and 7 s (bands at 111 k-points) on 4 vCPUs (Intel Xeon).", "Together these used 8.6 vCPU-minutes."]}}